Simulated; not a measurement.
{"formula": "La(CN2)F", "space_group": "Cmcm", "property": "surface energy and band edges", "of": {"face": "(0 1 0)", "termination": "F, with La at 1.71 Å, 2 N at 2.50 Å and 2 C at 3.65 Å beneath it as cut"}, "method": {"name": "r²SCAN on a slab, with HSE06 for the band edges that are marked so", "program": "dft", "known_error": "In our tests on ten faces, ionisation energies were on average 0.4 eV off in HSE06 and 0.8 in r²SCAN, and up to 1.1 and 1.7 too low (MgO), and seven faces' affinities 0.3 and 0.4 eV off on average, and up to 0.9 and 1.2; the surface energy is untested."}, "notes": ["The band edges are the crystal's own, and leave out the face's states in the gap.", "The cut isn't flat, but goes round some atoms.", "The cut breaks 13.2 La–N (2.69 Å) and 6.6 La–F (2.66 Å) bonds per nm², for the two new faces together.", "The slab is bare and stoichiometric. A learned potential (PET-OMat) chose its cut and starting positions, from which r²SCAN relaxed it, with its middle held. A reconstruction may have been missed.", "The remaining notes are on the crystal's structure and ground state.", "The gap in r²SCAN is typically 20 to 30% too narrow, by our tests."], "structure": {"cell": {"a": 3.877, "b": 8.736, "c": 7.84}, "sites": [["La", "4c", 0, 0.2774, 0.25], ["C", "4a", 0, 0, 0], ["N", "8f", 0, 0.1316, 0.5525], ["F", "4c", 0, 0.5822, 0.25]], "relaxed_in": "r²SCAN", "starting_structure": "a calculated one from the Materials Project", "slab": {"atoms": 50, "thickness_A": 21.8, "surface_cell": {"a": 3.88, "b": 7.84, "gamma": 90.0}}}, "values": {"surface_energy_J_per_m2": 0.72, "ionisation_energy_eV": 6.28, "electron_affinity_eV": 3.15, "ionisation_energy_hse06_eV": 6.78, "electron_affinity_hse06_eV": 2.83, "gap_at_face_eV": 3.01, "filled_surface_states_above_valence_top_eV": 0.11, "tensile_surface_stress_averaged_over_directions_N_per_m": 2.0, "outer_atoms_move_out_from_slab_middle_A": {"F": -0.28}}, "ground_state": {"method": "r²SCAN", "program": "dft", "energy_above_hull_meV_per_atom": 0, "magnetic_order": "none"}, "run_times": {"this_property": ["The learned potential PET-OMat, first guess at the structure, which DFT may not use (10 atoms): 9 s on 4 vCPUs (AMD EPYC).", "The learned potential PET-OMat, screening and relaxations of candidate slabs, 3 runs (at most 128 atoms): from 2.3 min (1 face) to 13 min (15 faces) on 16 vCPUs (AMD EPYC), summing to 19 min.", "r²SCAN relaxation in a fixed cell, 6 runs (cell with vacuum): from 18 s (30 atoms, 15 k-points, 8 steps) to 60 s (60 atoms, 6 k-points, 9 steps) on 16 vCPUs (AMD EPYC), summing to 3.9 min.", "r²SCAN single point, 6 runs: from 5 s (10 atoms, 108 k-points) to 39 s (60 atoms, 4 k-points, cell with vacuum) on 4 vCPUs (AMD EPYC), summing to 1.9 min.", "r²SCAN single point, 6 runs (cell with vacuum): from 13 s (60 atoms, 9 k-points) to 59 s (100 atoms, 9 k-points) on 16 vCPUs (AMD EPYC), summing to 2.4 min.", "r²SCAN single point with band energies, 3 runs (cell with vacuum): from 34 s (50 atoms, 18 k-points, bands at 26 k-points) to 2.3 min (100 atoms, 9 k-points, bands at 14 k-points) on 16 vCPUs (AMD EPYC), summing to 3.8 min.", "r²SCAN single point with band energies, 2 runs (10 atoms, bands at 1 k-point): 4 s (81 k-points) and 6 s (75 k-points) on 4 vCPUs (AMD EPYC).", "HSE06 single point with band energies (10 atoms, 75 k-points, bands at 1 k-point): 11 s on 16 vCPUs (AMD EPYC).", "HSE06 single point, 3 runs (cell with vacuum): from 5.8 min (30 atoms, 8 k-points) to 1.9 h (60 atoms, 4 k-points) on 16 vCPUs (AMD EPYC), summing to 2.4 h.", "Together these used 46 vCPU-hours.", "These runs were for 3 cuts of its faces together."]}}